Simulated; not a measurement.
{"formula": "CsK2Bi", "space_group": "Fm-3m", "property": "effective masses", "method": {"name": "r²SCAN+rVV10 without spin–orbit coupling or phonons, as the bare bands' conductivity masses, averaged over each edge's carriers at 300 K", "program": "The DFT code and BoltzTraP2 26.3.1", "known_error": "In our tests on two lead chalcogenides, of whose gaps spin–orbit coupling takes much, masses without it were about four times the measured ones or more."}, "notes": ["The distance to the next band is the least at one k-point, among the states within 0.1 eV of the edge.", "Spin–orbit coupling splits a degenerate valence top, and in our tests on nine cubic crystals made the holes' density-of-states mass 1.8 times lighter.", "The remaining notes are on the crystal's structure and ground state.", "The ground state's two gaps alone don't show whether spin–orbit coupling has inverted the bands.", "Without spin–orbit coupling, the gap in r²SCAN+rVV10 of a compound of Pb, Bi or Po can be far wider than the real one, as it is in PbTe and Bi₂Te₃.", "With spin–orbit coupling a gap in r²SCAN+rVV10 is usually too narrow, unless the bands are inverted, so it needn't be nearer the real one than the gap without."], "caution": "Some of these results are doubtful; see the notes after them.", "values": {"electron_mass_mₑ": 0.14, "electron_density_of_states_mass_mₑ": 0.13, "effective_density_of_conduction_states_at_300_K_per_cm3": 1.2e+18, "conduction_bottom_at": "Γ", "distance_to_the_next_conduction_band_eV": 1.3, "hole_mass_mₑ": 1.2, "hole_density_of_states_mass_mₑ": 5.3, "effective_density_of_valence_states_at_300_K_per_cm3": 3.1e+20, "valence_top_at": "Γ", "distance_to_the_next_valence_band_eV": 0.0}, "structure": {"cell": {"a": 8.688}, "sites": [["Cs", "4a", 0, 0, 0], ["K", "8c", 0.25, 0.25, 0.25], ["Bi", "4b", 0.5, 0.5, 0.5]], "relaxed_in": "r²SCAN+rVV10", "starting_structure": "a calculated one from the Open Quantum Materials Database"}, "ground_state": {"method": "r²SCAN+rVV10", "program": "dft", "energy_above_hull_meV_per_atom": 0, "magnetic_order": "none"}, "notes_on_the_results": {"notes": ["Spin–orbit coupling, which is left out, takes much of HSE06's gap, so the real masses may be far from these, and even several times lighter.", "Three bands meet at the valence top, to within 5 meV.", "Spin–orbit coupling may invert these bands, which would make these masses false."]}, "run_times": {"this_property": ["r²SCAN+rVV10 single point with band energies, 4 runs (4 atoms, 4×4×4 k-mesh): from 5 s (bands at 20 k-points) to 9 s (bands at 175 k-points) on 4 vCPUs (AMD EPYC), summing to 29 s.", "r²SCAN+rVV10 single point with band energies, 2 runs (4 atoms, 4×4×4 k-mesh, bands at 320 k-points): 6 to 7 s each on 16 vCPUs (AMD EPYC).", "BoltzTraP2, band interpolation and Boltzmann transport (4 atoms, 4 bands, 456 irreducible k-points): 15 s on 4 vCPUs (AMD EPYC).", "Together these used 6.4 vCPU-minutes."]}}